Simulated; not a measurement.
{"formula": "Hf2MnCo6", "space_group": "Fmmm", "property": "Bader charges", "method": {"name": "r²SCAN, with Bader's analysis of the density", "program": "our DFT code", "known_error": "In our tests on over 100 crystals, our DFT code's and VASP's mean charges of an element differed by 0.01 e in the median, and by about 0.3 e at most, in perchlorates, where our DFT code's match a calculation with all the electrons."}, "notes": ["Sites are numbered by element in the order of the structure's list, and are given only where an element's atoms differ by 0.05 e or more.", "A Bader charge is not an oxidation state: in a salt it's usually smaller, and in an alloy it also counts how the atoms share the space.", "Our own script averages the atoms' charges, and gives any maximum of the density on a bond between two like atoms of a non-metal or metalloid to those atoms.", "Electrons between the atoms, as in an electride, count as an atom's unless the density has a maximum there.", "The values leave out spin–orbit coupling.", "The remaining notes are on the crystal's structure and ground state.", "r²SCAN puts the magnetic metals Cr, Fe and Co too low in energy beside many of their compounds, so one that has been made can seem unstable, most of all where that element is among its competing phases.", "r²SCAN can give a metal moments that are too large, or that the real one lacks, and can choose the wrong order."], "structure": {"cell": {"a": 4.567, "b": 8.593, "c": 12.073}, "sites": [["Hf", "8i", 0, 0, 0.3598], ["Mn", "4a", 0, 0, 0], ["Co", "8e", 0.25, 0.25, 0], ["Co", "16m", 0, 0.1701, 0.1731]], "relaxed_in": "r²SCAN", "starting_structure": "a calculated one, made by putting other elements into a structure from the Materials Project or the Crystallography Open Database and relaxing it with the learned potential PET-OMat"}, "values": {"mean_charges_e": {"Hf": 1.56, "Mn": 0.0, "Co": -0.52}, "charges_of_unlike_sites_e": {"Co1": -0.48, "Co2": -0.54}, "mean_basin_volumes_Å3": {"Hf": 13.3, "Mn": 12.3, "Co": 13.3}}, "ground_state": {"method": "r²SCAN", "program": "our DFT code", "energy_above_hull_meV_per_atom": 54, "magnetic_order": "ferromagnetic"}, "notes_on_the_results": {"notes": ["The remaining notes are on the crystal's structure and ground state.", "The crystal's relaxation began in space group C2/m with 9 atoms in the primitive cell, and ended within 0.03 Å of the higher symmetry of space group Fmmm."]}, "run_times": {"this_property": ["Our DFT code, r²SCAN single point with Bader charges (9 atoms, 768 k-points, spin-polarised): 71 s on 16 vCPUs (AMD EPYC)."]}}